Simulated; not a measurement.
{"formula": "SiC", "space_group": "F-43m", "property": "a dopant's or impurity's charge states, levels and formation energy", "of": {"defect": "La on Si's site"}, "series": ["Guests on Si's site in SiC (F-43m)", "La on Si's site in different crystals"], "results": {"r²SCAN": {"method": {"name": "r²SCAN supercell at one k-point, searched from several starting structures in PBEsol, with more supplied afterwards, corrected for its size, and set against HSE06's band edges, with the energies of the states that are stable or nearly so from a larger supercell of 144 atoms", "program": "VASP 6.6.1 for the supercells and the alignment of the band edges, and our DFT code for the host's permittivities, gap in HSE06 and competing phases, with our own scripts for the search, the relaxations and the size correction", "known_error": "As it's run here, 23 levels of single acceptors were 0.20 eV from measured ones on average, or 48% of their mean depth, and mostly too deep. It gave no value for 1 more, which may be the harder ones. The tests of the method as it's run here weren't blind: the calculation, and our rules for which values count, were refined after results on those cases had been seen, though nothing was fitted to them. With earlier builds and no larger supercell, a blind test missed our pass mark on 15 acceptors, whose depths were 0.20 eV from measured ones on average (75% of the mean depth), and mostly too large. Formation energies were checked only for 8 interstitial 3d metals in Si, and were 0.43 eV (16%) from measured ones on average, and mostly too low.", "formation_energies": "They are VASP's, all raised by 0.05 eV, which is our DFT code's difference from it on single points at a charge of 0, each with its own elements. That is because VASP's PAW files here are lighter."}, "values": {"host_band_gap_in_HSE06_eV": 2.23, "stable_charges": [1, 0, -1], "further_charges_may_be_stable": true, "transition_levels": [{"charges": "+1/0", "above_valence_band_eV": 0.92, "below_conduction_band_eV": 1.31}, {"charges": "0/-1", "above_valence_band_eV": 1.52, "below_conduction_band_eV": 0.71}], "formation_energy_with_fermi_level_at_valence_band_top_eV": {"+1": 5.8, "0": 6.72, "-1": 8.24}, "formation_energy_with_fermi_level_in_mid_gap_eV": 6.72, "growth_for_these_energies": {"favours_the_defect": "most", "chemical_potentials_from_elements_at_0_K_eV": {"La": -1.03, "Si": -0.58}, "in_equilibrium_with": ["solid LaC₄ from our own calculations", "solid La₃Si₄ from Alexandria"]}, "unpaired_electrons": {"+1": null, "0": 1, "-1": 0}, "capture_of_a_carrier": {"charge_before": -1, "captures": "hole", "zero_phonon_line_eV": 1.52, "relaxation_energy_eV": 0.43, "mean_phonon_energy_meV": 48, "huang_rhys_factor": 8.9, "classical_barrier_to_nonradiative_capture_eV": 0.7, "emission_peak_if_radiative_eV": 1.09, "emission_width_at_300_K_eV": 0.39}}, "bader_charges": {"method": "Bader's partition of r²SCAN's density in our DFT code, on VASP's structures and spins, in units of e. They are usually much smaller than formal charges.", "by_the_cell's_charge": {"+2": {"guest": 1.69, "atom_that_it_replaces": 2.89, "nearest_neighbours": [{"element": "C", "count": 4, "mean_charge": -2.37, "in_the_perfect_crystal": -2.89}]}, "+1": {"guest": 1.65, "atom_that_it_replaces": 2.89, "nearest_neighbours": [{"element": "C", "count": 4, "mean_charge": -2.49, "in_the_perfect_crystal": -2.89}]}, "0": {"guest": 1.62, "atom_that_it_replaces": 2.89, "nearest_neighbours": [{"element": "C", "count": 4, "mean_charge": -2.62, "in_the_perfect_crystal": -2.89}]}, "−1": {"guest": 1.57, "atom_that_it_replaces": 2.89, "nearest_neighbours": [{"element": "C", "count": 4, "mean_charge": -2.75, "in_the_perfect_crystal": -2.89}]}}}, "second_code": {"method": "Our DFT code repeated the stable states in r²SCAN as single points on VASP's structures and spins, with its own PAW files and its own energies of the elements. It then searched each for a lower electronic state, with the spin free and the atoms held. The structures, the band edges, any change in a larger supercell and any hydrogen-like estimate are taken from the first calculation, so those aren't checked.", "levels_above_valence_band": {"(+1/0)": {"VASP_eV": 0.92, "dft_eV": 0.9, "difference_as_percent_of_the_gap": -0.7}, "(0/−1)": {"VASP_eV": 1.52, "dft_eV": 1.5, "difference_as_percent_of_the_gap": -0.8}}, "formation_energy_from_the_elements_in_mid_gap": {"VASP_eV": 6.22, "dft_eV": 6.27, "difference_as_percent": 0.9}, "search_by_charge": {"+2": "It found no state more than 0.05 eV lower.", "+1": "It found no state more than 0.05 eV lower.", "0": "It found no state more than 0.05 eV lower.", "−1": "It found no state more than 0.05 eV lower."}}, "g0w0": {"method": "Our DFT code ran G₀W₀ from r²SCAN, without spin–orbit coupling, on the host's own cell, with a k-mesh of 6×6×6, and on the defect's closed shells, with the supercell's 72 sites and one k-point. A closed shell's quasiparticle gives the level with the atoms held, and our own code corrects that for the cell's size, taking its charge as a point. VASP's energy of the relaxation that follows is added where an electron leaves, and subtracted where one arrives. A level that takes several electrons at once is the mean of its steps. These levels weren't converged in the cell's size or checked against measurements, and a d or f level can depend strongly on the functional from which G₀W₀ starts.", "host's_gap_eV": 2.59, "levels": {"(0/−1)": {"r²SCAN's_level_as_percent_of_HSE06's_gap": 68, "G₀W₀'s_level_above_its_valence_band_eV": 1.58, "as_percent_of_its_gap": 61, "steps": [{"from_charge": -1, "to_charge": 0, "G₀W₀'s_level_with_the_atoms_held_eV": 1.2, "r²SCAN's_relaxation_energy_eV": 0.43, "change_in_a_larger_supercell_eV": -0.05}]}}}}, "HSE06": {"method": {"name": "HSE06 supercell at one k-point, with the atoms relaxed from where r²SCAN left them after a search in PBEsol, and from the structures that were supplied afterwards, and corrected for its size, with r²SCAN's changes of energy in a larger supercell of 144 atoms", "program": "Our DFT code, after the semilocal runs in VASP 6.6.1, with our own scripts for the search, the relaxations and the size correction", "known_error": "As it's run here, 22 levels of single acceptors were 0.12 eV from measured ones on average, or 29% of their mean depth. It gave no value for 2 more, which may be the harder ones. The tests of the method as it's run here weren't blind: the calculation, and our rules for which values count, were refined after results on those cases had been seen, though nothing was fitted to them."}, "values": {"host_band_gap_eV": 2.23, "stable_charges": [1, 0, -1], "further_charges_may_be_stable": true, "transition_levels": [{"charges": "+1/0", "above_valence_band_eV": 0.79, "below_conduction_band_eV": 1.44}, {"charges": "0/-1", "above_valence_band_eV": 1.32, "below_conduction_band_eV": 0.91}], "capture_of_a_carrier": {"charge_before": -1, "captures": "hole", "zero_phonon_line_eV": 1.32, "relaxation_energy_eV": 0.49, "mean_phonon_energy_meV": 60, "huang_rhys_factor": 8.2, "classical_barrier_to_nonradiative_capture_eV": 0.35, "emission_peak_if_radiative_eV": 0.82, "emission_width_at_300_K_eV": 0.45}}}, "DD-RSH-CAM": {"method": {"name": "DD-RSH-CAM supercell at one k-point, with the atoms relaxed from where r²SCAN left them after a search in PBEsol, and from the structures that were supplied afterwards, and corrected for its size, with r²SCAN's changes of energy in a larger supercell of 144 atoms", "program": "Our DFT code, after the semilocal runs in VASP 6.6.1, with our own scripts for the search, the relaxations and the size correction", "known_error": "As it's run here, 20 levels of single acceptors were 0.53 eV from measured ones on average, or 122% of their mean depth, and mostly too deep. We count that as a miss. It gave no value for 4 more, which may be the harder ones. The tests of the method as it's run here weren't blind: the calculation, and our rules for which values count, were refined after results on those cases had been seen, though nothing was fitted to them."}, "values": {"host_band_gap_eV": 2.44, "stable_charges": [1, 0, -1], "further_charges_may_be_stable": true, "transition_levels": [{"charges": "+1/0", "above_valence_band_eV": 0.96, "below_conduction_band_eV": 1.48}, {"charges": "0/-1", "above_valence_band_eV": 1.48, "below_conduction_band_eV": 0.96}], "capture_of_a_carrier": {"charge_before": -1, "captures": "hole", "zero_phonon_line_eV": 1.48, "relaxation_energy_eV": 0.49, "mean_phonon_energy_meV": 63, "huang_rhys_factor": 7.8, "classical_barrier_to_nonradiative_capture_eV": 0.5, "emission_peak_if_radiative_eV": 0.99, "emission_width_at_300_K_eV": 0.45}}}}, "agreement": "The functionals r²SCAN, HSE06 and DD-RSH-CAM agree that this defect can turn positive (a donor level) or negative (an acceptor level), and that it is stable at a charge of +1, 0 and −1. A level counts here however deep it is, and needn't dope the crystal. Further charges may be stable in each. Of the levels that can be compared, (0/−1) differs most: r²SCAN, HSE06 and DD-RSH-CAM put it 68%, 59% and 61% of the way up their gaps, and differ by 9% of the gap. These results aren't independent: they share the structures that were supplied, the hybrids otherwise start from r²SCAN's structures and spins, or from each other's, and try no other charge, and r²SCAN takes HSE06's band edges. At a charge of +1 their spins differ, with a net moment of 2 μB in r²SCAN, 0 μB in HSE06 and 0 μB in DD-RSH-CAM.", "formation_energy_from_the_elements_in_mid_gap": {"about": "The guest comes from its element at 0 K, and any atom that it replaces returns to its own, so no compound limits their chemical potentials. The Fermi level is in the middle of HSE06's gap, and each method has its own lowest charge there. The elements have r²SCAN's structures and magnetic orders in each method, but for weak moments and moves worth under 0.05 eV, and any change that r²SCAN found in a larger supercell is added in each. Unless it's noted otherwise, the r²SCAN and rev-vdW-DF2 values are VASP's, shifted by our DFT code's difference from it on single points in r²SCAN. The HSE06 value comes from the same code and supercells as its levels, with no dispersion forces. The rev-vdW-DF2 value comes from single points in VASP on r²SCAN's structures and spins, at each charge within 0.5 eV of the lowest in r²SCAN. HSE06's and rev-vdW-DF2's formation energies haven't been checked against measurements. HSE06's value rests on elemental La, and a hybrid is poorly suited to a metal with partly filled d bands.", "r²SCAN": {"program": "VASP, shifted towards our DFT code", "charge": 0, "energy_eV": 6.27}, "HSE06": {"program": "our DFT code", "charge": 0, "energy_eV": 6.43, "by_charge_with_fermi_level_at_valence_band_top_eV": {"+1": 5.64, "0": 6.43, "−1": 7.75}}, "rev-vdW-DF2": {"program": "VASP, shifted towards our DFT code", "charge": 0, "energy_eV": 6.27}, "agreement": {"on_the_sign": "they agree", "spread_eV": 0.16, "spread_as_percent_of_the_mean_size": 3}}, "explaining_quantities": {"about": "These are for the first supercell, and the charges that came out stable, except those whose energy is only an estimate. Each functional relaxes from the last one's structure, and stops once it's predicted to gain under 8 meV more (16 in r²SCAN, after its first step), so distances may be a few hundredths of an Å off its own minimum, or still the last one's. One k-point can split bonds that should be equal, by as much as 6% for a soft centre in a narrow gap, and so a splitting of that size doesn't show a real distortion. A guest's move off its site may be false too. Orbitals are Kohn–Sham ones at the supercell's one k-point, which misses the band edges, and count from that functional's own valence-band top with no correction for the cell's charge, so they aren't transition levels. The nearest atoms needn't all be bonded.", "host_band_edges_on_r²SCAN's_structure_with_the_mean_potentials_aligned": {"r²SCAN": {"valence_band_top_eV": 0.0, "conduction_band_bottom_eV": 1.72}, "HSE06": {"valence_band_top_eV": -0.49, "conduction_band_bottom_eV": 1.74}}, "host_static_permittivity_in_r²SCAN_principal_values": [9.9, 9.9, 9.9], "r²SCAN": {"moments_and_shares": "within VASP's atomic spheres", "nearest_atoms_of_the_replaced_atom_Å": {"C": [1.89, 1.89, 1.89, 1.89]}, "by_charge": {"+2": {"is_settled": false, "no_atom_moved_in_this_functional": true, "nearest_atoms_Å": {"C": [2.3, 2.31, 2.31, 2.32]}, "guest_off_its_site_Å": 0.2, "largest_move_of_a_host_atom_Å": 0.5, "the_cell's_moment_μB": 1, "moment_on_the_guest_μB": 0.12, "highest_filled_orbital": {"eV": -0.02, "percent_on_the_guest": 21}, "lowest_empty_orbital": {"eV": 0.81, "percent_on_the_guest": 25}}, "+1": {"is_settled": false, "nearest_atoms_Å": {"C": [2.29, 2.29, 2.3, 2.34]}, "guest_off_its_site_Å": 0.2, "largest_move_of_a_host_atom_Å": 0.56, "the_cell's_moment_μB": 2, "moment_on_the_guest_μB": 0.26, "highest_filled_orbital": {"eV": 0.27, "percent_on_the_guest": 20}, "lowest_empty_orbital": {"eV": 0.91, "percent_on_the_guest": 26}}, "0": {"nearest_atoms_Å": {"C": [2.28, 2.29, 2.3, 2.3]}, "guest_off_its_site_Å": 0.2, "largest_move_of_a_host_atom_Å": 0.61, "the_cell's_moment_μB": 1, "moment_on_the_guest_μB": 0.14, "highest_filled_orbital": {"eV": 0.52, "percent_on_the_guest": 20}, "lowest_empty_orbital": {"eV": 1.3, "percent_on_the_guest": 30}}, "-1": {"nearest_atoms_Å": {"C": [2.29, 2.3, 2.3, 2.3]}, "guest_off_its_site_Å": 0.02, "largest_move_of_a_host_atom_Å": 0.43, "the_cell's_moment_μB": 0, "highest_filled_orbital": {"eV": 0.65, "percent_on_the_guest": 26}, "lowest_empty_orbital": {"eV": 2.61, "percent_on_the_guest": 7}}}}, "HSE06": {"moments_and_shares": "Hirshfeld's and Voronoi's, in our DFT code", "nearest_atoms_of_the_replaced_atom_Å": {"C": [1.89, 1.89, 1.89, 1.89]}, "by_charge": {"+2": {"is_settled": false, "nearest_atoms_Å": {"C": [2.3, 2.31, 2.32, 2.32]}, "guest_off_its_site_Å": 0.2, "largest_move_of_a_host_atom_Å": 0.51, "the_cell's_moment_μB": 1, "moment_on_the_guest_μB": 0.14, "highest_filled_orbital": {"eV": -0.08, "percent_on_the_guest": 9}, "lowest_empty_orbital": {"eV": 1.36, "percent_on_the_guest": 11}}, "+1": {"nearest_atoms_Å": {"C": [2.28, 2.29, 2.31, 2.31]}, "guest_off_its_site_Å": 0.29, "largest_move_of_a_host_atom_Å": 0.58, "the_cell's_moment_μB": 0, "highest_filled_orbital": {"eV": 0.22, "percent_on_the_guest": 9}, "lowest_empty_orbital": {"eV": 1.64, "percent_on_the_guest": 13}}, "0": {"nearest_atoms_Å": {"C": [2.29, 2.3, 2.31, 2.31]}, "guest_off_its_site_Å": 0.23, "largest_move_of_a_host_atom_Å": 0.63, "the_cell's_moment_μB": 1, "moment_on_the_guest_μB": 0.16, "highest_filled_orbital": {"eV": 0.51, "percent_on_the_guest": 9}, "lowest_empty_orbital": {"eV": 1.87, "percent_on_the_guest": 14}}, "-1": {"nearest_atoms_Å": {"C": [2.28, 2.28, 2.29, 2.3]}, "guest_off_its_site_Å": 0.02, "largest_move_of_a_host_atom_Å": 0.42, "the_cell's_moment_μB": 0, "highest_filled_orbital": {"eV": 0.62, "percent_on_the_guest": 12}, "lowest_empty_orbital": {"eV": 3.13, "percent_on_the_guest": 2}}}}, "DD-RSH-CAM": {"moments_and_shares": "Hirshfeld's and Voronoi's, in our DFT code", "nearest_atoms_of_the_replaced_atom_Å": {"C": [1.89, 1.89, 1.89, 1.89]}, "by_charge": {"+2": {"is_settled": false, "nearest_atoms_Å": {"C": [2.31, 2.32, 2.32, 2.33]}, "guest_off_its_site_Å": 0.19, "largest_move_of_a_host_atom_Å": 0.51, "the_cell's_moment_μB": 1, "moment_on_the_guest_μB": 0.14, "highest_filled_orbital": {"eV": -0.08, "percent_on_the_guest": 9}, "lowest_empty_orbital": {"eV": 1.7, "percent_on_the_guest": 11}}, "+1": {"nearest_atoms_Å": {"C": [2.29, 2.29, 2.31, 2.31]}, "guest_off_its_site_Å": 0.28, "largest_move_of_a_host_atom_Å": 0.58, "the_cell's_moment_μB": 0, "highest_filled_orbital": {"eV": 0.21, "percent_on_the_guest": 9}, "lowest_empty_orbital": {"eV": 1.97, "percent_on_the_guest": 13}}, "0": {"nearest_atoms_Å": {"C": [2.29, 2.3, 2.31, 2.31]}, "guest_off_its_site_Å": 0.22, "largest_move_of_a_host_atom_Å": 0.63, "the_cell's_moment_μB": 1, "moment_on_the_guest_μB": 0.16, "highest_filled_orbital": {"eV": 0.5, "percent_on_the_guest": 9}, "lowest_empty_orbital": {"eV": 2.19, "percent_on_the_guest": 14}}, "-1": {"nearest_atoms_Å": {"C": [2.29, 2.29, 2.3, 2.3]}, "guest_off_its_site_Å": 0.02, "largest_move_of_a_host_atom_Å": 0.43, "the_cell's_moment_μB": 0, "highest_filled_orbital": {"eV": 0.61, "percent_on_the_guest": 12}, "lowest_empty_orbital": {"eV": 3.37, "percent_on_the_guest": 2}}}}}, "structure": {"host": {"relaxed_in": "r²SCAN", "relaxed_by": "our DFT code", "cell": {"a": 4.357}, "sites": [["Si", "4a", 0, 0, 0], ["C", "4c", 0.25, 0.25, 0.25]], "starting_structure": "a measured one from the Crystallography Open Database"}, "defect_in_r²SCAN": {"supercell_vectors_Å": [[0.0, -4.357, 8.713], [8.713, 0.0, 4.357], [-4.357, 8.713, 0.0]], "the_16_nearest_atoms_from_the_guest_by_charge_Å": {"+2, not settled": [["C", -1.48, -1.24, 1.26], ["C", -1.31, 1.35, -1.34], ["C", 1.27, -1.23, -1.49], ["C", 1.27, 1.5, 1.23], ["Si", -0.09, -2.14, 2.16], ["Si", 2.17, -2.14, -0.11], ["Si", 2.18, 0.12, 2.14], ["Si", -2.36, -2.12, -0.13], ["Si", -2.36, 0.14, 2.14], ["Si", -0.11, -2.12, -2.38], ["Si", -0.1, 2.4, 2.12], ["Si", 2.16, 0.14, -2.39], ["Si", 2.16, 2.39, -0.14], ["Si", -2.3, 0.15, -2.33], ["Si", -2.3, 2.34, -0.14], ["Si", -0.11, 2.33, -2.34]], "+1, not settled": [["C", -1.2, -1.31, 1.46], ["C", -1.36, 1.37, -1.23], ["C", 1.32, 1.21, 1.45], ["C", 1.43, -1.43, -1.19], ["Si", -2.24, -0.04, -2.08], ["Si", 0.05, 2.23, -2.09], ["Si", 0.02, -2.31, -2.06], ["Si", 2.3, -0.03, -2.08], ["Si", -2.18, -2.25, 0.24], ["Si", 2.26, 2.18, 0.22], ["Si", -2.22, 2.23, 0.2], ["Si", -2.15, -0.07, 2.41], ["Si", 0.09, 2.17, 2.4], ["Si", 2.3, -2.3, 0.22], ["Si", 0.02, -2.25, 2.42], ["Si", 2.26, -0.01, 2.41]], "0": [["C", -1.13, -1.41, 1.4], ["C", 1.43, 1.14, 1.39], ["C", 1.41, -1.4, -1.15], ["C", -1.31, 1.33, -1.35], ["Si", -2.15, 2.17, 0.08], ["Si", -2.16, -0.1, -2.18], ["Si", 0.12, 2.16, -2.19], ["Si", -2.08, -0.15, 2.32], ["Si", 0.17, 2.1, 2.32], ["Si", -2.09, -2.34, 0.14], ["Si", 0.16, -2.34, -2.11], ["Si", 2.35, 2.09, 0.13], ["Si", 2.34, -0.16, -2.12], ["Si", 0.12, -2.34, 2.33], ["Si", 2.36, -0.1, 2.32], ["Si", 2.35, -2.34, 0.08]], "-1": [["C", -1.33, 1.32, -1.33], ["C", -1.3, -1.34, 1.33], ["C", 1.35, 1.3, 1.33], ["C", 1.33, -1.35, -1.3], ["Si", -2.22, 2.22, -0.03], ["Si", -2.21, -0.06, 2.24], ["Si", -0.03, 2.21, -2.24], ["Si", 0.06, 2.22, 2.23], ["Si", 2.24, 2.2, 0.04], ["Si", 2.23, -0.07, -2.23], ["Si", -2.23, 0.02, -2.22], ["Si", 0.05, -2.25, -2.21], ["Si", -2.22, -2.24, 0.06], ["Si", 2.25, 0.02, 2.24], ["Si", -0.02, -2.25, 2.24], ["Si", 2.24, -2.26, -0.03]]}}}, "notes": {"on all the methods": ["Charges from +3 to −1 were calculated, in a supercell of 72 atoms whose images lie 9.7 Å apart. There, at one mean-value k-point, away from Γ, VASP relaxed 50 defect structures with PBEsol, and then, with r²SCAN, the best at each charge that the defect held. A relaxation stops, often at its first step in the second functional, once it is predicted to gain under 4 meV more in the first or 8 meV in the second (16 after its first step), and that gain is counted. One that runs out of steps may have up to 50 meV left. The size correction (after Kumagai and Oba) uses a static permittivity of 9.9. Of the structures in PBEsol, 32 began from random distortions, at charges of +2, +1, 0 and −1. Where PBEsol left other forms near the best there, the lowest few were relaxed in r²SCAN too. That stage found no clearly lower state that is counted. Since the first supercell's size can decide between close structures, one more of them, at a charge of +1, was relaxed in r²SCAN in a larger one too. No clearly lower state came of that. Afterwards the best structure was relaxed again in r²SCAN with another net moment: 2 μB at +3 and 2 μB at +1. Such starting structures were picked by the spins that a hybrid or a second code had found in a first pass, by close d orbitals, or by the next charge's new spin. That gave a lower state, in the first supercell by 1.35 eV at +3 (from 0 to 2 μB) and 0.08 eV at +1 (from 0 to 2 μB). After all that, two more structures were supplied, since other runs of ours suggested a lower state or a further stable charge. At +3 and +2 there were two that we had relaxed from a starting structure with opposed moments. Each was relaxed in r²SCAN in the first supercell and, if it was sound there, in the larger one, which decides. That lowered r²SCAN's own state by 0.39 eV at +3 and 0.34 eV at +2. No such find was supplied at other charges, whose changes in the larger supercell stay as they were.", "Only the nearest neighbours are listed, so longer bonds may be left out.", "Every value leaves out spin–orbit coupling, which in r²SCAN hardly changes the host's gap.", "The host was relaxed with its symmetry kept. On a coarser k-mesh that both codes took, VASP's gap with the supercell's PAW files differs from our DFT code's in HSE06 by +0.004 eV (+0.2%), and in DD-RSH-CAM by +0.025 eV (+1.0%).", "DD-RSH-CAM's share of exact exchange comes from the electronic permittivity in r²SCAN, and wasn't made self-consistent. Fitted to the screening in the random-phase approximation on r²SCAN's bands, its inverse range is 1.45 Å⁻¹.", "The search can still miss a lower structure. In 91 settled defects of a random sample, twelve further random starting structures at each charge that they held lowered the least energy at some Fermi level by over 0.1 eV in 11, in r²SCAN's first supercell. The median of those falls was 0.4 eV (17% of the gap), and the largest 1.9 eV. Counting unstable charges too, 27 of 424 states fell by over 0.1 eV. This record's values include no such further random structures.", "To scale any error here, 0.1 eV is 4.5% of this crystal's gap in HSE06. The tests and other runs of ours that the methods' notes cite mostly used earlier builds of the programs."], "on r²SCAN": ["Aligned by the mean electrostatic potential, HSE06's valence-band top lies 0.49 eV below r²SCAN's, and its conduction-band bottom 0.01 eV above r²SCAN's, whose gap is 1.72 eV with the supercell's settings. Unless it is said below, a deep level stays put while those edges move, so its depth changes by that edge's shift.", "With r²SCAN, VASP also relaxed the states that are stable or nearly so in a larger supercell, of 144 atoms whose images lie 12.7 Å apart, and corrected them likewise. That changed their energies by −0.14 eV at +3, −0.03 eV at +2, +0.04 eV at +1, +0.06 eV at 0, +0.10 eV at 0 with the hole trapped and +0.01 eV at −1. The results include those changes, while the structures and the relaxation that follows a capture are the first cell's. Any other charge takes the change of the nearest one that was repeated without a trapped carrier. Counting from the valence-band top, the first cell alone gave (+2/+1) at 0.42 eV; (+1/0) at 0.90 eV; (0/−1) at 1.57 eV. Not all of that is settled.", "At a charge of −1, it has 4 C at 2.30 Å, where Si had 4 C at 1.89 Å. At a charge of 0, with one unpaired electron and 69% of the atoms' spin on one C and one La, it has 4 C at 2.29 Å, where Si had 4 C at 1.89 Å. At a charge of +1, with two unpaired electrons and 73% of the atoms' spin on two C and one La, it has 4 C at 2.29 to 2.34 Å, where Si had 4 C at 1.89 Å. At a charge of +2, with one unpaired electron and 66% of the atoms' spin on three C, it has 4 C at 2.31 Å, where Si had 4 C at 1.89 Å.", "At a charge of −1 the defect can capture a hole from the valence-band top, which frees 1.52 eV. The atoms then move, by 2.2 amu^½ Å in mass-weighted distance, and give 0.43 eV to phonons, so the emission peaks at 1.09 eV. Of that relaxation, 0.10 eV is the correction for the cell's size, mostly for the ions' polarisation beyond it. The motion and its forces are only those within the cell. By the forces that set off that motion, the phonons' mean energy is 48 meV, and so the Huang–Rhys factor is 8.9. That makes the band 0.34 eV wide at half its height in the cold, and 0.39 eV at 300 K. The two states' parabolas cross 0.70 eV up, which is the classical barrier to capture without light. Any error in HSE06's gap passes into these energies. Stiff modes rule the phonons' mean energy, so the Huang–Rhys factor is a lower bound. In our tests of an earlier version of this method in GaN, emission peaks were 0.15 to 0.9 eV too low, or 4 to 26% of its gap.", "Where La has a partly filled d or f shell, its levels are less sure, since r²SCAN misplaces such a shell. The spin isn't settled, since in the first supercell, with no unpaired electrons the charge of +1 lies only about 0.08 eV higher than with two.", "At a charge of +2 the last hole lies on the host, is repelled by the defect, and is bound by less than the valence-band top moves from r²SCAN to HSE06, so that charge isn't counted. Whether a charge more positive than +1 is stable isn't known, since that turns on an energy that this method can't give.", "These numbers aren't settled, and are only for information. With the Fermi level at the valence-band top, the formation energy came out at 5.39 eV at a charge of +3 and 5.32 eV at +2. Counted from the valence-band top, the runs put the level (+2/+1) at 0.49 eV.", "The supercell's shape and volume were held, and the strain around this La reaches its images, so the formation energies may be too high or too low.", "The chemical potentials rest on energies at 0 K in r²SCAN, by our DFT code, of the elements, the host and any competing phases, each relaxed within its symmetry and searched for lower magnetic states in small cells. Those phases were picked from lists of known and predicted crystals by earlier calculations and learned potentials' estimates, so one may have been missed. Unmeasured cells that seem to be only the host with a little of the guest weren't counted.", "The potentials depend on a compound of which our lists have no measured structure. If it isn't really so stable, the defect would usually cost less."], "on HSE06": ["Our DFT code then relaxed the perfect cell and ten of the defect's structures in HSE06, on the same lattice. The perfect cell's atoms hardly moved. The valence-band top is the perfect cell's highest level, moved by HSE06's step from its k-point to the true top, and the gap of 2.2 eV is HSE06's by our DFT code.", "A charge of +2 isn't counted, since in r²SCAN the last carrier at +2 lies on the host, and is repelled by the defect.", "At each structure's end our DFT code searched for a lower electronic state, with the net spin free. The atoms were held in that search, so it can miss a state that is lower only once they have moved. At a charge of +3 the state that counts is that search's, with four unpaired electrons, and lies 0.04 eV below the state with two unpaired electrons from which the search began, which is part of its gain on relaxing. At a charge of +1 the state that counts is that search's, with opposed moments and no net spin, and lies 0.05 eV below the state with two unpaired electrons from which the search began, which is part of its gain on relaxing.", "Last, this hybrid relaxed the defect straight from each supplied structure. At +2 that gave the state that counts, whose gain on relaxing is from there. At +3 that gave no clearly lower state that is counted.", "With r²SCAN, VASP also relaxed the states that are stable or nearly so in a larger supercell, of 144 atoms whose images lie 12.7 Å apart, and corrected them likewise. That changed their energies by −0.14 eV at +3, −0.03 eV at +2, +0.04 eV at +1, +0.06 eV at 0 and +0.01 eV at −1. HSE06 wasn't run in that cell, and its energies at those charges are given the same changes. Any other charge takes the change of the nearest one that was repeated without a trapped carrier. Where its own hole is spread and not trapped, that state takes the change of the one without it.", "As the Fermi level rises through the gap, the defect's charge seems to go from +2 to +1, then 0, then −1. (+2/+1) isn't settled, and came out 0.21 eV above the valence-band top and 2.01 eV below the conduction-band bottom. (+1/0) lies 0.79 eV above the valence-band top and 1.44 eV below the conduction-band bottom. (0/−1) lies 1.32 eV above the valence-band top and 0.91 eV below the conduction-band bottom.", "Counting from the valence-band top, the study from r²SCAN's energies, in the same gap, has (+2/+1) at 0.49 eV; (+1/0) at 0.92 eV; (0/−1) at 1.52 eV. Not all of that study's levels are settled.", "At a charge of −1, it has 4 C at 2.29 Å, where Si had 4 C at 1.89 Å. At a charge of 0, with one unpaired electron and 46% of the atoms' spin on one C, it has 4 C at 2.30 Å, where Si had 4 C at 1.89 Å. At a charge of +1, it has 4 C at 2.28 to 2.31 Å, where Si had 4 C at 1.89 Å, and lies 0.3 Å off the site. At a charge of +2, with one unpaired electron and 60% of the atoms' spin on three C, it has 4 C at 2.31 Å, where Si had 4 C at 1.89 Å.", "The defect's own relaxation in HSE06 gained 0.23 eV at +3, 0.00 eV at +2, 0.07 eV at +1, 0.03 eV at 0 and 0.00 eV at −1.", "At a charge of −1 the defect can capture a hole from the valence-band top, which frees 1.32 eV. The atoms then move, by 2.5 amu^½ Å in mass-weighted distance, and give 0.49 eV to phonons, so the emission peaks at 0.82 eV. Of that relaxation, 0.11 eV is the correction for the cell's size, mostly for the ions' polarisation beyond it. The motion and its forces are only those within the cell. By the forces that set off that motion, the phonons' mean energy is 60 meV, and so the Huang–Rhys factor is 8.2. That makes the band 0.40 eV wide at half its height in the cold, and 0.45 eV at 300 K. The two states' parabolas cross 0.35 eV up, which is the classical barrier to capture without light. Any error in HSE06's gap passes into these energies. Stiff modes rule the phonons' mean energy, so the Huang–Rhys factor is a lower bound. This hybrid's light, as it's calculated here, wasn't checked against measurement.", "Where La has a partly filled d or f shell, its levels are less sure, since its starting structures and spins come mostly from semilocal functionals, and a hybrid too can misplace such a shell. That near the valence-band top, and at so high a charge, (+2/+1) may not lie in the gap at all, given the error of the correction for the cell's size.", "The search can miss holes that are trapped on separate anions, and the hybrid was given a further start for them only where its notes say so, on one choice of atoms. So a state with several holes may lie lower than any here, by some tenths of an eV or more, which would move or add levels on the valence band's side.", "This La has no valence electron left to give once the defect's charge is −1, so at +1 the further holes are on the host's atoms."], "on DD-RSH-CAM": ["Our DFT code then relaxed the perfect cell and ten of the defect's structures in DD-RSH-CAM, on the same lattice. The perfect cell's atoms hardly moved. The valence-band top is the perfect cell's highest level, moved by DD-RSH-CAM's step from its k-point to the true top, and the gap of 2.4 eV is DD-RSH-CAM's by our DFT code. DD-RSH-CAM's share of exact exchange falls from 100% at short range to 15% at long range, which is the inverse of the crystal's electronic permittivity, and is half way between at 0.3 Å.", "A charge of +2 isn't counted, since in r²SCAN the last carrier at +2 lies on the host, and is repelled by the defect.", "At each structure's end our DFT code searched for a lower electronic state, with the net spin free. The atoms were held in that search, so it can miss a state that is lower only once they have moved. At a charge of +3 the state that counts is that search's, with four unpaired electrons, and lies 0.05 eV below the state with two unpaired electrons from which the search began, which is part of its gain on relaxing. At a charge of +1 the state that counts is that search's, with opposed moments and no net spin, and lies 0.04 eV below the state with two unpaired electrons from which the search began, which is part of its gain on relaxing.", "Last, this hybrid relaxed the defect straight from each supplied structure. At +2 that gave the state that counts, whose gain on relaxing is from there. At +3 that gave no clearly lower state that is counted.", "With r²SCAN, VASP also relaxed the states that are stable or nearly so in a larger supercell, of 144 atoms whose images lie 12.7 Å apart, and corrected them likewise. That changed their energies by −0.14 eV at +3, −0.03 eV at +2, +0.04 eV at +1, +0.06 eV at 0 and +0.01 eV at −1. DD-RSH-CAM wasn't run in that cell, and its energies at those charges are given the same changes. Any other charge takes the change of the nearest one that was repeated without a trapped carrier. Where its own hole is spread and not trapped, that state takes the change of the one without it.", "As the Fermi level rises through the gap, the defect's charge seems to go from +2 to +1, then 0, then −1. (+2/+1) isn't settled, and came out 0.39 eV above the valence-band top and 2.06 eV below the conduction-band bottom. (+1/0) lies 0.96 eV above the valence-band top and 1.48 eV below the conduction-band bottom. (0/−1) lies 1.48 eV above the valence-band top and 0.96 eV below the conduction-band bottom.", "Counting from the valence-band top, the study from r²SCAN's energies, in HSE06's gap of 2.2 eV, has (+2/+1) at 0.49 eV; (+1/0) at 0.92 eV; (0/−1) at 1.52 eV. That puts (+2/+1) 1.74 eV, (+1/0) 1.31 eV and (0/−1) 0.71 eV below HSE06's conduction-band bottom. Not all of that study's levels are settled.", "At a charge of −1, it has 4 C at 2.29 Å, where Si had 4 C at 1.89 Å. At a charge of 0, with one unpaired electron and 46% of the atoms' spin on one C, it has 4 C at 2.30 Å, where Si had 4 C at 1.89 Å. At a charge of +1, it has 4 C at 2.29 to 2.31 Å, where Si had 4 C at 1.89 Å, and lies 0.3 Å off the site. At a charge of +2, with one unpaired electron and 60% of the atoms' spin on three C, it has 4 C at 2.32 Å, where Si had 4 C at 1.89 Å.", "The defect's own relaxation in DD-RSH-CAM gained 0.26 eV at +3, 0.00 eV at +2, 0.06 eV at +1, 0.04 eV at 0 and 0.00 eV at −1.", "At a charge of −1 the defect can capture a hole from the valence-band top, which frees 1.48 eV. The atoms then move, by 2.4 amu^½ Å in mass-weighted distance, and give 0.49 eV to phonons, so the emission peaks at 0.99 eV. Of that relaxation, 0.11 eV is the correction for the cell's size, mostly for the ions' polarisation beyond it. The motion and its forces are only those within the cell. By the forces that set off that motion, the phonons' mean energy is 63 meV, and so the Huang–Rhys factor is 7.8. That makes the band 0.41 eV wide at half its height in the cold, and 0.45 eV at 300 K. The two states' parabolas cross 0.50 eV up, which is the classical barrier to capture without light. Any error in DD-RSH-CAM's gap passes into these energies. Stiff modes rule the phonons' mean energy, so the Huang–Rhys factor is a lower bound. This hybrid's light, as it's calculated here, wasn't checked against measurement.", "Where La has a partly filled d or f shell, its levels are less sure, since its starting structures and spins come mostly from semilocal functionals, and a hybrid too can misplace such a shell.", "The search can miss holes that are trapped on separate anions, and the hybrid was given a further start for them only where its notes say so, on one choice of atoms. So a state with several holes may lie lower than any here, by some tenths of an eV or more, which would move or add levels on the valence band's side.", "This La has no valence electron left to give once the defect's charge is −1, so at +1 the further holes are on the host's atoms."]}, "run_times": ["HSE06 single point, with a search for lower states, in our DFT code (72 atoms): 85 s on 8 vCPUs (AMD EPYC).", "HSE06 relaxation, with a search for lower states, in our DFT code, 5 runs (72 atoms): 34 to 1,120 s each on 8 vCPUs (AMD EPYC, Intel Xeon).", "HSE06 band edges of the host in our DFT code (2 atoms): 5 s on 16 vCPUs (AMD EPYC).", "HSE06 relaxation, with a search for lower states, in our DFT code, 6 runs (72 atoms): 14 to 25 s each on one H200.", "DD-RSH-CAM single point, with a search for lower states, in our DFT code (72 atoms): 107 s on 8 vCPUs (AMD EPYC).", "DD-RSH-CAM relaxation, with a search for lower states, in our DFT code, 5 runs (72 atoms): 48 to 1,443 s each on 8 vCPUs (AMD EPYC, Intel Xeon).", "DD-RSH-CAM band edges of the host in our DFT code (2 atoms): 7 s on 16 vCPUs (AMD EPYC).", "DD-RSH-CAM relaxation, with a search for lower states, in our DFT code, 6 runs (72 atoms): 20 to 42 s each on one H200.", "HSE06 single point, with a search for lower states, in our DFT code (72 atoms): 14 s on one H200.", "DD-RSH-CAM single point, with a search for lower states, in our DFT code (72 atoms): 27 s on one H200.", "HSE06 single point of a reference in our DFT code, 2 runs (2 to 4 atoms): 7 to 84 s each on 8 vCPUs (AMD EPYC).", "r²SCAN single point, with a search for lower states, in our DFT code, 5 runs (72 atoms): 36 to 211 s each on 8 vCPUs (AMD EPYC, Intel Xeon).", "r²SCAN single point of a reference in our DFT code, 2 runs (2 to 4 atoms): 2 to 6 s each on 8 vCPUs (AMD EPYC).", "G₀W₀ of the host in our DFT code (2 atoms): 5 s on 16 vCPUs (AMD EPYC).", "G₀W₀ of a doped supercell in our DFT code (72 atoms): 33 s on 16 vCPUs (AMD EPYC)."]}